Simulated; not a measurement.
{"step": "NH2NH* → NHNH* + H*", "covered_by": "O*, 12 in the cell, or 11.8 a nm²", "face": "Ru(0001)", "about": "Part of a network of reactions for the thermal atomic layer deposition of Ru on itself. The slab was cut from the crystal at rev-vdW-DF2's lattice (a = 2.711, c = 4.276 Å), and is 6.4 Å thick, with its lowest 50% of atoms held. In rev-vdW-DF2's tests of this slab with Cl, CO and an adatom, a finer k-mesh than the energies' moved an energy of adsorption by up to 0.01 eV (0.5%), a wider cell (where the site was the same) by 0.01 eV (0.6%), and more held layers by 0.07 eV (3.3%), where the percentages are of those energies' mean size.", "method": "Plane-wave PAW DFT in our DFT code. rev-vdW-DF2 made the structures and vibrations, from starts that learned potentials proposed, and r²SCAN+rVV10, optB88-vdW and RPBE are single points on those structures. optB88-vdW is close kin to rev-vdW-DF2, so their agreement shows little. RPBE has no dispersion, so it binds large fragments too weakly, to the slab and to each other. A star marks what is adsorbed. Energies are electronic, with no zero-point energy unless they say so. PET-MAD ran with D3 dispersion. The slab is Ru64, with its lowest 32 atoms held, in a cell of 1.02 nm² by 22.5 Å, with a dipole correction. Its k-mesh is 2×2 shifted for structures and 3×3 shifted for energies, which are extrapolated from a Gaussian smearing of 0.2 eV. Each energy had a search for lower electronic states. rev-vdW-DF2's also tested for a magnet, and the other methods have spin only where it found one. In a bond or a structure the slab's atoms are marked (s) and the layer's (l), and z is from the slab's highest atom under the layer alone. Atoms count as bonded within 1.22 times the sum of their covalent radii plus 0.1 Å, and hollows of different stacking aren't told apart. Wavenumbers are with the slab held still, so by the reduced mass the stretch of a bond to one of its atoms is too low, by up to about half where that atom is much the lighter. The layer is held still too, so the stretch of a heavy atom's bond to one of its light atoms can be several times too low. The layer's copies are spectators, and whatever the equation names is added to them. Every structure has that same count, which stay whole on the slab but are arranged anew, and its energy is taken against the layer alone, as its own search arranged it, which needn't be the lowest way. What is added can squeeze the spectators into the rest of a small cell, which can cost more than on a wide face at this coverage. Only a metal atom that is added, bare or in a complex, may bond to spectators, and not if one of its ligands is their like. Any other bond to one counts as another species, and so as another step. Whether such a layer would form, or last at a process's temperature, isn't tested here. Each reactant and product is at its lowest found, in a cell of its own with the whole layer.", "the_layer_alone_in_rev-vdW-DF2": {"copies_by_their_bonds": {"O to 3 Ru": 12}}, "search": "The learned potential PET-MAD began 18 scans and 40 guesses with the bonds half made, tried tops in 64 further arrangements of the spectators, and refined the lowest. DFT tried 3 of its lowest paths, and a lower one may exist. Moves between sites, of the spectators too, are taken to be faster than the step.", "known_errors": ["Against 15 barriers of small molecules on Ru, Rh, Ir and NiAl, derived from measurements (three are those of functionals that match molecular beams, one of them RPBE), the mean absolute error was 0.41 eV (46% of the mean size) in rev-vdW-DF2, 0.50 (55%) in r²SCAN+rVV10, 0.35 (39%) in optB88-vdW and 0.16 (18%) in RPBE. On average rev-vdW-DF2 put the 7 from the gas 0.56 eV (77%) too low, the 5 splittings on the surface 0.29 eV (31%) too low and the 3 recombinations 0.28 eV (22%) too high. In rev-vdW-DF2, 29 differences between them of over 0.2 eV (0.87 on average) were 58% off, and 86% had the right sign. So rev-vdW-DF2 missed our pass mark (0.2 eV and 25%, with differences under 50% off and 85% right in sign). RPBE met it. Trends between faces are barely tested. No measured case had a halogen, a precursor or a large ligand, or was on Mo or a silicide.", "That check is of clean faces. Among spectators only two values were checked, water's binding among O on Ru and CO's barrier to burning among O on Rh (with 0.44 of a layer, against the measured 0.5), and the mean absolute error was 0.18 eV (20% of the mean size) in rev-vdW-DF2, 0.33 (37%) in r²SCAN+rVV10, 0.18 (21%) in optB88-vdW and 0.27 (30%) in RPBE. These are too few for a pass.", "A lower arrangement may exist. A fragment that is no step's reactant has seldom had such a start.", "Of 161 random states and tops on covered faces, a search twice as long from another seed found one lower by over 0.1 eV for 29 (18%), by 1.12 eV at most, and only a higher one for 25. It found one for 1 of the 2 that had none.", "In 14 random cases with no spin in the narrower cells, VASP's r²SCAN+rVV10 gave the saddles' heights over their two ends within 0.008 eV of this program's on average (1.0% of their mean size), and 0.04 eV at worst."], "outcome": "The top is a saddle that was converged on DFT's forces, with a negative curvature along its mode. DFT relaxations from its two sides gave the structures before and after it. Those could stop at 0.05 eV/Å, so either may be a shelf and no true minimum.", "top_above_the_reactants_eV": {"covered": {"rev-vdW-DF2": 1.63, "r²SCAN+rVV10": 1.8, "optB88-vdW": 1.69, "RPBE": 1.69, "range": "0.17 eV, 10% of their mean size (0.17 eV without RPBE)"}, "clean": {"rev-vdW-DF2": 1.23, "r²SCAN+rVV10": 1.34, "optB88-vdW": 1.27, "RPBE": 1.29}}, "top_above_the_products_eV": {"covered": {"rev-vdW-DF2": 0.64, "r²SCAN+rVV10": 0.75, "optB88-vdW": 0.64, "RPBE": 0.67, "range": "0.11 eV, 16% of their mean size (0.11 eV without RPBE)"}, "clean": {"rev-vdW-DF2": 1.26, "r²SCAN+rVV10": 1.41, "optB88-vdW": 1.23, "RPBE": 1.24}}, "reaction_energy_eV": {"covered": {"rev-vdW-DF2": 0.99, "r²SCAN+rVV10": 1.05, "optB88-vdW": 1.05, "RPBE": 1.02, "range": "0.06 eV, 6% of their mean size (0.06 eV without RPBE)", "signs": "agree"}, "clean": {"rev-vdW-DF2": -0.03, "r²SCAN+rVV10": -0.07, "optB88-vdW": 0.04, "RPBE": 0.05}}, "rise_of_the_top_from_the_clean_face_eV": {"rev-vdW-DF2": 1.05, "r²SCAN+rVV10": 0.99, "optB88-vdW": 1.04, "RPBE": 1.16, "range": "0.17 eV, 16% of their mean size (0.06 eV without RPBE)", "signs": "agree"}, "rates": {"about": "By transition-state theory, at kT/h over the highest in free energy of the top and the two sides, with no tunnelling, diffusion or count of equivalent paths. Where two fragments meet, a constant is per site, and is to be multiplied by both coverages. The adsorbate's atoms vibrate harmonically on a rigid slab, with imaginary modes and those under 50 cm⁻¹ raised to that, which understates the entropy of what is loosely bound. They leave out the layer's own vibrations and the entropy of its arrangements.", "°C": [200, 300, 400], "forward": {"rev-vdW-DF2_zero_point_change_to_the_top_eV": -0.23, "rev-vdW-DF2_prefactor_over_the_top_at_300_°C_per_s": "7.1e+12", "log10_rate_constant_per_s": {"rev-vdW-DF2": [-2.1, 0.5, 2.4], "r²SCAN+rVV10": [-3.9, -1.0, 1.2], "optB88-vdW": [-2.7, 0.1, 2.0], "RPBE": [-2.8, 0.0, 2.0], "range": [1.8, 1.5, 1.2], "range_without_RPBE": [1.8, 1.5, 1.2]}}, "backward": {"rev-vdW-DF2_zero_point_change_to_the_top_eV": -0.03, "rev-vdW-DF2_prefactor_over_the_top_at_300_°C_per_s": "5.3e+12", "log10_rate_constant_per_s": {"rev-vdW-DF2": [6.2, 7.4, 8.2], "r²SCAN+rVV10": [5.1, 6.4, 7.4], "optB88-vdW": [6.3, 7.4, 8.2], "RPBE": [5.9, 7.1, 8.0], "range": [1.2, 1.0, 0.8], "range_without_RPBE": [1.2, 1.0, 0.8]}}}, "in_rev-vdW-DF2": {"apart": {"NH2NH*": "N to 2 Ru; N to 1 Ru", "H*": "H to 3 Ru", "NHNH*": "N to 2 Ru; N to 1 Ru"}, "along_the_path": {"before": {"eV_against_the_top_on_the_structures_mesh": -1.49, "parting_N3–H5_Å": 1.03, "bonded": "N to 2 Ru; N to 1 Ru"}, "top": {"eV_against_the_top_on_the_structures_mesh": 0.0, "parting_N3–H5_Å": 1.58, "bonded": "N to 2 Ru; N to 1 Ru; H to 1 Ru"}, "after": {"eV_against_the_top_on_the_structures_mesh": -0.15, "parting_N3–H5_Å": 2.06, "bonded": "N to 2 Ru; N to 1 Ru; H to 2 Ru"}}, "at_the_top": {"bonds_to_the_slab_Å": {"N1–Ru(s)": [2.06, 2.09], "N3–Ru(s)": [2.1], "H5–Ru(s)": [1.74]}, "own_bonds_Å": {"N1–H2": 1.03, "N1–N3": 1.38, "N3–H4": 1.03}, "bader_charge_e": -0.24, "bader_charges_e": {"N1": -0.62, "H2": 0.41, "N3": -0.57, "H4": 0.4, "H5": 0.13}, "work_function_eV": {"the_layer_alone": 6.48, "with_it": 5.71}, "wavenumbers_cm-1": "731i 284 338 441 449 533 655 735 913 942 1066 1178 1296 3253 3290", "to_the_nearest_spectators_Å": ["H5–O(l) 2.31", "H5–O(l) 2.49", "N3–O(l) 2.54"], "structure_Å": "N1 0.00 0.00 1.58; H2 -0.57 -0.36 2.37; N3 1.23 0.52 1.93; H4 1.19 1.28 2.64; H5 2.28 -0.54 1.41; Ru(s) -0.81 1.16 0.04; Ru(s) 0.46 -1.14 -0.07; Ru(s) 1.84 1.10 0.00; Ru(s) 3.18 -1.20 0.08; O(l) 4.59 -0.42 1.24; O(l) 3.25 -2.82 1.24; O(l) 3.21 1.91 1.17"}}, "run_times": ["a search for a fragment's layers with the learned potential PET-MAD (82 atoms): 707 s on 16 vCPUs (AMD EPYC).", "anneals by molecular dynamics, and relaxations with a learned potential, and not DFT (76 atoms): 113 s on one shared H100.", "relaxations with a learned potential, and not DFT (76 atoms): 1 s on one shared H100.", "rev-vdW-DF2 relaxation of a slab in our DFT code, 4 runs (76 atoms): 34 to 38 s each on 16 vCPUs (AMD EPYC).", "rev-vdW-DF2 single point on a slab in our DFT code, with a search for lower electronic states, 3 runs (76 to 81 atoms): 17 to 305 s each on 16 vCPUs (AMD EPYC).", "a search for a fragment's poses with the learned potential PET-MAD (69 atoms): 149 s on 16 vCPUs (AMD EPYC).", "a search for a step's saddles with the learned potential PET-MAD, 2 runs (69 to 81 atoms): 727 to 949 s each on 16 vCPUs (AMD EPYC, Intel Xeon).", "a search for a fragment's poses among spectators with the learned potential PET-MAD (81 atoms): 150 s on 16 vCPUs (Intel Xeon).", "rev-vdW-DF2 search for a saddle and its ends in our DFT code, with the learned potential PET-MAD choosing the steps (81 atoms): 796 s on 16 vCPUs (AMD EPYC).", "r²SCAN+rVV10 single point on a slab in our DFT code, with a search for lower electronic states, 2 runs (76 to 81 atoms): 132 to 167 s each on 16 vCPUs (AMD EPYC).", "optB88-vdW single point on a slab in our DFT code, with a search for lower electronic states, 2 runs (76 to 81 atoms): 44 to 45 s each on 16 vCPUs (AMD EPYC).", "RPBE single point on a slab in our DFT code, with a search for lower electronic states, 2 runs (76 to 81 atoms): 33 to 34 s each on 16 vCPUs (AMD EPYC).", "rev-vdW-DF2 force constants of an adsorbate by finite differences in our DFT code (81 atoms): 541 s on 16 vCPUs (AMD EPYC)."]}